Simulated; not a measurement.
{"film": "amorphous In–Ga–Zn oxide (In:Ga:Zn = 2:3:1)", "defect": "an oxygen vacancy", "method": "Plane-wave PAW DFT in VASP 6.6.1, with the potentials In_d, Ga_d_GW, Zn, O and H, at 450 eV, in a periodic amorphous cell of about 72 metal atoms, made self-consistent at the one k-point (¼, ¼, ¼). Each run begins with a rough one in PBEsol, which in a charged cell gives a BRMIX warning, as it starts from neutral atoms. Every run is a single point at a structure that r²SCAN relaxed in our DFT code, in a cell that a learned potential had quenched. A defect's structure is a minimum from a search about one site. It needn't be the lowest there, nor its charge the stable one. The cell has one defect for about 100 O, and a uniform background cancels any charge. Its O are matched to the perfect film's by the least movement, which also names any vacant site, and a distance from the defect is from the nearest of that site and its H. r²SCAN and LAK are meta-GGAs, and HSE06 is a screened hybrid. A quadrupole coupling, as NMR sees it, is C_Q = eQV_zz/h, where V_zz is the largest principal value in size of the electric field gradient at the nucleus, with the atoms at rest and no spin. η is that tensor's asymmetry, from 0 to 1, and near 1 the sign of C_Q means little. Q is 2.85783 for ²H, −25.58 for ¹⁷O, 772 for ¹¹⁵In, 107 for ⁷¹Ga and 122 for ⁶⁷Zn, in mb (Pyykkö, Mol. Phys. 116, 1328, 2018), the last good to 8%. The cores are frozen, so their polarisation is left out. The atoms described are any H, any hydroxyl's O, the nearest metal to any H on metal and, where electrons are trapped, the nearby metal or pair of metals whose spheres gain most s electrons in r²SCAN. Beside an H, those must also match the metals that hold the electrons in our DFT code. If that leaves no O or no metal, the most changed one is added, which is that within 4 Å whose 1s level the defect moves most, up or down. In, Ga and Zn count as bonded to O within 2.65, 2.35 and 2.5 Å, and to H within 2.45, 2.2 and 2.25, and H to O within 1.3.", "film's_making": "The film is modelled by 8 cubic, periodic and stoichiometric cells of 174 atoms, with no surface and no hydrogen of their own. A learned potential cooled each from a melt, at 10 K/ps from 1,900 to 700 K, at no pressure. r²SCAN relaxed the cells to zero pressure, though a cube keeps a shear stress of about 1 GPa, and aged them: it put a vacancy (neutral, and +2) or a proton at each O, or a hydride beside each metal atom, relaxed, undid that and relaxed again, and kept any form that was over 0.04 eV lower with no O–O or metal–metal bond. A wider search can still find lower ones. A sputtered or ALD film isn't made so, and its structure may differ.", "known_errors": "Against PySCF's r²SCAN with all electrons in 11 small molecules, the gradients at In, Ga and Zn were on average 10 to 12% too small with the usual potentials, and 2 to 4% with semicore ones, which free the next s and p shells. With either they were about 4% too small at O, and 3% too large at H. In four cells of amorphous InGaZnO₄, semicore potentials raised In's by 10%, Ga's by 9% and Zn's by 4%. No value here is corrected for that. In five defects' cells with the usual potentials, a cutoff of 600 eV or four k-points moved an element's in r²SCAN by under 1% on average. No larger cell was tried, and no second code has repeated a film.", "lab_check": "Against seven measured couplings of Zn, Ga and O in crystalline oxides and hydroxides, r²SCAN's median miss was 20%, which misses our bar of 15%, LAK's 20% and HSE06's 18%. r²SCAN's were 20 to 26% too small at three Ga, 43% at the one Zn, and up to 17% too large at three O. With semicore potentials, which we tried afterwards, its median miss was 18%. We found none at In or H, or in a film.", "series": "Quadrupole couplings: oxygen vacancies in amorphous In–Ga–Zn oxide (In:Ga:Zn = 2:3:1)", "cell": {"name": "cell 7, site 124", "atoms_with_no_defect": "In24 Ga36 Zn12 O102", "side_Å": 12.98, "film's_density_g/cm³": 5.81}, "charge": "0", "metals_about_the_vacant_site_in_the_perfect_film": "InGa2", "atoms_within_4_Å_of_the_defect_or_described_below,_by_their_numbers_in_this_cell,_xyz_in_Å": "the vacant site: 0.00 0.00 0.00; Ga 27: -0.37 1.55 0.17; In 19: 0.57 -0.61 1.47; O 131: 0.08 -0.30 -2.55; Ga 31: 0.18 -2.03 -1.91; O 83: -2.23 1.71 0.12; O 145: 0.20 2.43 -1.46; O 126: 1.70 -2.19 -0.85; O 148: -0.59 0.26 3.05; O 172: -0.48 -2.43 1.91; Ga 47: 1.11 1.33 -2.64; O 86: -1.26 -2.79 -1.19; O 144: 0.00 3.02 1.30; O 161: 2.69 0.63 -1.98; O 136: 2.62 1.09 1.88; O 168: -3.13 -1.40 0.26; Ga 24: 3.07 -1.10 -1.52; Zn 63: -3.67 0.43 0.32; O 111: 2.14 -1.47 2.69; Ga 53: -3.04 -2.16 -1.35", "about_this_form": ["The film doesn't go back once this defect is undone, so its changes include a lasting rearrangement."], "nuclei": [{"nucleus": "¹⁷O of atom 126", "is": "the most changed O within 4 Å", "neighbours_(and_how_many_O_each_metal_has)": "Ga at 1.87 Å (4 O), Ga at 1.88 Å (4 O), Ga at 1.92 Å (4 O)", "from_the_defect_Å": 2.9, "in_the_perfect_film": "Ga at 1.86 Å (4 O), Ga at 1.90 Å (4 O), Ga at 2.09 Å (5 O)", "moved_from_there_Å": 0.17, "in_the_perfect_film_in_r²SCAN": {"C_Q_MHz": 4.2, "η": 0.54}, "C_Q_MHz": {"r²SCAN": 3.97, "LAK": 3.77, "HSE06": 4.11}, "η": {"r²SCAN": 0.05, "LAK": 0.06, "HSE06": 0.05}}, {"nucleus": "¹¹⁵In of atom 19", "is": "a metal with a share of the trapped electrons", "neighbours": "O at 2.14, 2.15 and 2.17 Å; nearest metal Ga at 2.69 Å", "from_the_defect_Å": 1.69, "in_the_perfect_film": "O at 2.07, 2.07, 2.09, 2.11 and 2.33 Å; nearest metal Ga at 3.26 Å", "moved_from_there_Å": 0.4, "s_electrons_gained_in_r²SCAN": 0.13, "in_the_perfect_film_in_r²SCAN": {"C_Q_MHz": 206, "η": 0.97}, "C_Q_MHz": {"r²SCAN": -333, "LAK": -341, "HSE06": -357}, "η": {"r²SCAN": 0.23, "LAK": 0.22, "HSE06": 0.21}}, {"nucleus": "⁷¹Ga of atom 27", "is": "a metal with a share of the trapped electrons", "neighbours": "O at 1.87, 1.89 and 1.93 Å; nearest metal In at 2.69 Å", "from_the_defect_Å": 1.6, "in_the_perfect_film": "O at 1.83, 1.84, 1.84 and 1.86 Å; nearest metal Ga at 3.02 Å", "moved_from_there_Å": 0.34, "s_electrons_gained_in_r²SCAN": 0.09, "in_the_perfect_film_in_r²SCAN": {"C_Q_MHz": 11.8, "η": 0.24}, "C_Q_MHz": {"r²SCAN": -13.1, "LAK": -14.7, "HSE06": -13.6}, "η": {"r²SCAN": 0.41, "LAK": 0.37, "HSE06": 0.43}}], "other_atoms_within_4_Å": {"columns": "the atom (and its neighbours), its distance from the defect in Å, C_Q in MHz in the perfect film in r²SCAN, the same here in r²SCAN, LAK and HSE06, and η here in r²SCAN", "rows": ["O 131 (Ga3) 2.56 4.89 3.44 3.17 3.64 0.74", "Ga 31 (4 O, was 5 O) 2.80 -22.0 -16.4 -16.4 -17.0 0.64", "O 83 (Ga2Zn) 2.82 4.85 4.85 4.41 5.08 0.44", "O 145 (InGa2Zn) 2.84 -3.02 2.22 2.03 2.31 0.75", "O 148 (InGaZn) 3.12 5.27 5.20 4.88 5.36 0.67", "O 172 (In2Ga) 3.13 4.82 5.53 5.13 5.78 0.29", "Ga 47 (5 O) 3.16 18.3 14.8 15.2 15.4 0.59", "O 86 (InGa2) 3.28 4.58 5.58 5.26 5.77 0.21", "O 144 (In2Ga) 3.29 5.03 4.69 4.34 4.93 0.29", "O 161 (InGa2) 3.40 -2.87 4.30 3.97 4.52 0.54", "O 136 (In3, was In4) 3.41 -1.65 1.91 1.75 2.11 0.62", "O 168 (GaZn2) 3.44 4.21 3.79 3.54 3.98 0.75", "Ga 24 (4 O) 3.60 18.9 -15.4 -15.4 -16.0 0.64", "Zn 63 (4 O) 3.71 24.3 21.2 21.4 21.5 0.30", "O 111 (In2Ga) 3.74 3.97 5.34 4.94 5.64 0.29", "Ga 53 (4 O) 3.96 20.6 21.0 20.9 21.7 0.39"]}, "run_times": ["r²SCAN ground state, with core levels and field gradients, in VASP, 2 runs (173 to 174 atoms): 630 to 748 s each on 16 vCPUs (AMD EPYC, Intel Xeon).", "LAK ground state, with core levels and field gradients, in VASP (173 atoms): 1,278 s on 16 vCPUs (AMD EPYC).", "HSE06 ground state, with core levels and field gradients, in VASP (173 atoms): 2,154 s on 16 vCPUs (Intel Xeon)."]}